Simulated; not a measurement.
{"formula": "Ba5Rh3", "space_group": "P6_3/mcm", "property": "optical response and colour of a metal", "method": {"name": "r²SCAN", "program": "dft", "known_error": "In our tests on 21 metals, its reflectance near 633 nm missed the measured one by 4 percentage points in the median, but by 19 to 28 in copper, TiN and AuAl₂, and in an earlier test by 38 in VN."}, "notes": ["The spectrum is that of independent particles, without local fields or spin–orbit coupling. The free electrons' damping isn't calculated, but taken as 0.1 eV. The transitions between bands are smeared by 0.1 eV, and their lifetimes, which would smooth peaks and dips, are left out.", "A reflectance is a flat surface's at normal incidence, and the colour is that of its mirror reflection in daylight. They and ε are means over polarisations. The film is free-standing and has that mean ε, and the sunlight is AM1.5G. The sphere is far smaller than the wavelength, and a value for a range is a mean over photon energy.", "The lowest plasmon is taken as the first energy at which ε₁ rises through zero with an ε₂ under 2, or under 5 if that zero is sharp. The strongest peak of energy loss can lie far higher."], "values": {"unscreened_plasma_energy_of_free_electrons_eV": 2.05, "least_unscreened_plasma_energy_over_polarisations_eV": 1.82, "polarisation_of_plasmon_and_onset": "along c", "lowest_plasmon_eV": 5.34, "interband_onset_eV": null, "reflectance_percent": {"450 nm": 50, "550 nm": 50, "633 nm": 52, "650 nm": 53}, "permittivity_at_633_nm": {"ε1": 0.26, "ε2": 17}, "interband_ε2": {"0.5 eV": 10, "0.75 eV": 18, "1 eV": 31, "1.25 eV": 28, "1.5 eV": 25, "2 eV": 17, "3 eV": 10, "5 eV": 3.1}, "colour_CIELAB": {"L*": 76, "a*": 0, "b*": 1, "C*": 1}, "sunlight_absorbed_by_an_opaque_piece_percent": 46, "daylight_through_a_10_nm_film_percent": 27, "width_of_hyperbolic_range_eV": 0.0, "absorption_of_a_small_sphere_in_water_um2_per_um3": {"400 to 700 nm": 20, "700 to 1350 nm": 4.6}, "mean_interband_ε2_from_800_to_2500_nm": 23}, "structure": {"cell": {"a": 8.957, "c": 7.394}, "sites": [["Ba", "4d", "1/3", "2/3", 0], ["Ba", "6g", 0.2668, 0, 0.25], ["Rh", "6g", 0.6234, 0, 0.25]], "relaxed_in": "r²SCAN", "starting_structure": "a calculated one from the Alexandria database"}, "ground_state": {"method": "r²SCAN", "program": "dft", "energy_above_hull_meV_per_atom": 61, "magnetic_order": "none"}, "notes_on_the_results": {"notes": ["The free electrons' plasma energy is 2.05 eV (1.8 across c and 2.4 along c). The plasmon is given for light polarised along c, where the crystal conducts best. That polarisation's ε₁ first rises through zero at 0.57 eV, but with an ε₂ of 11 that is too damped to count as a plasmon. The lowest zero that is sharp, or has little loss, is the plasmon at 5.34 eV. By axis, the lowest plasmons are: none under 8 eV (a zero at 0.46 eV is too damped) across c and 5.34 eV (a zero at 0.57 eV is too damped) along c.", "Up to 8 eV, the mean ε₂ of the transitions between bands has a local peak of 31 at 1.1 eV. For light polarised along c, the ε₂ of the transitions between bands is already over 1 at 0.3 eV, the lowest energy that is looked at, so no onset is given. A clear window, in which it stays under 1 just above the plasmon, is looked for only where the plasmon lies under 5 eV.", "At 633 nm, by axis, ε is 1.9 + 21i across c and −3.0 + 8.6i along c. Depending on the polarisation, it reflects 53% across c and 49% along c, a contrast of 4 points.", "The absorption of a small sphere of it in water has no strong, clear peak between 0.5 and 5 eV, but rises to 148 μm² per μm³ by 5 eV. The sphere's plasmon needs ε₁ near −3.5 and a small ε₂.", "From 1.00 eV to 2.16 eV, ε₁ is negative for one polarisation and positive for another, and that is the widest of several such stretches. But to count as hyperbolic it has to be larger in size than ε₂ in both, and no such range is 0.05 eV wide. Within that stretch it comes nearest at 1.43 eV, where ε is 13 + 28i across c and −11 + 23i along c."]}, "run_times": {"this_property": ["r²SCAN single point with independent-particle optics (16 atoms, 150 k-points, 320 bands, k·p interpolation between the k-points): 3.0 min on 4 vCPUs (Intel Xeon)."]}}